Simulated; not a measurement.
{"film": "amorphous InGaZnO₄", "defect": "an oxygen vacancy", "method": "Plane-wave PAW DFT in VASP 6.6.1, with the potentials In_d, Ga_d_GW, Zn, O and H, at 450 eV, in a periodic amorphous cell of about 72 metal atoms, made self-consistent at the one k-point (¼, ¼, ¼). Each run begins with a rough one in PBEsol, which in a charged cell gives a BRMIX warning, as it starts from neutral atoms. Every run is a single point at a structure that r²SCAN relaxed in our DFT code, in a cell that a learned potential had quenched. A defect's structure is a minimum from a search about one site. It needn't be the lowest there, nor its charge the stable one. The cell has one defect for about 100 O, and a uniform background cancels any charge. Its O are matched to the perfect film's by the least movement, which also names any vacant site, and a distance from the defect is from the nearest of that site and its H. r²SCAN and LAK are meta-GGAs, and HSE06 is a screened hybrid. A shift is a core electron's binding energy, as XPS sees it, less its element's mean in the perfect cell. An initial-state shift has no hole, and is that of the depth of r²SCAN's 1s level, for the metals too. A shift with the hole comes from the cost in total energy of taking an electron from one atom's O 1s, In 3d, Ga 2p or Zn 2p shell and out of the cell, while the valence electrons relax, without spin, and the atoms and the other core electrons are held. That cost less the 1s level's depth is set against its mean over eight O, or two atoms of that metal, drawn at random from the perfect cell, and the difference is added to the initial-state shift. A defect's cell is aligned with the perfect one on the levels of the half of the atoms that lie furthest from the defect. The atoms described are any hydroxyl's O, the nearest metal to any H on metal and, where electrons are trapped, the nearby metal or pair of metals whose spheres gain most s electrons in r²SCAN. Beside an H, those must also match the metals that hold the electrons in our DFT code. If that leaves no O or no metal, the most changed one is added, which is that within 4 Å whose 1s level the defect moves most, up or down. In, Ga and Zn count as bonded to O within 2.65, 2.35 and 2.5 Å, and to H within 2.45, 2.2 and 2.25, and H to O within 1.3.", "film's_making": "The film is modelled by 8 cubic, periodic and stoichiometric cells of 168 atoms, with no surface and no hydrogen of their own. A learned potential cooled each from a melt, at 10 K/ps from 1,900 to 700 K, at no pressure. r²SCAN relaxed the cells to zero pressure, though a cube keeps a shear stress of about 1 GPa, and aged them: it put a vacancy (neutral, and +2) or a proton at each O, or a hydride beside each metal atom, relaxed, undid that and relaxed again, and kept any form that was over 0.04 eV lower with no O–O or metal–metal bond. A wider search can still find lower ones. A sputtered or ALD film isn't made so, and its structure may differ.", "known_errors": "An initial-state shift can have the wrong sign beside a defect: in our first 450 or so defects, r²SCAN's hole added 0.4 to 1.0 eV at a hydroxyl, and took 0.3 to 1.0 eV from a metal with trapped electrons, 0.2 ± 0.1 from a hydride's metal and 0.1 ± 0.2 from an O beside a vacancy. Beside a charged defect that was alone, with no free carriers, the shifts would be roughly 0.2 eV higher for each positive charge and lower for each negative one, which can be 100% of them, and that isn't added. The few drawn atoms leave the zero of the shifts with a hole unsure by about 0.04 eV, or 8% of a shift of 0.5 eV. In five defects' cells, a cutoff of 600 eV or four k-points moved r²SCAN's shifts by at most 0.01 eV, or 2% of their mean size. Between gases, such shifts were within about 5% of those of PySCF with all electrons, though each metal had only two or three gases. No larger cell was tried, and no second code has repeated a film.", "lab_check": "Against hydroxyls' measured O 1s shifts in eight crystalline hydroxides and oxyhydroxides, r²SCAN's were 14% (0.16 eV) off on average, mostly too small, which passes our bar of 25%. LAK's and HSE06's were 12% off. In amorphous InGaZnO₄, ZnGa₂O₄ and ZnAl₂O₄, seven separations of O 1s from a metal's line, less the same in that metal's own oxide, were 92% (0.23 eV) off in r²SCAN, which misses that bar, though the sources themselves scatter by 0.1 to 0.3 eV. The shifts of metal–metal bonds in GaSe and InSe had the right sign and were 33% too small, but are too few for a test. No shift at a vacancy or a hydride was checked.", "series": "XPS shifts: oxygen vacancies in amorphous InGaZnO₄", "cell": {"name": "cell 2, site 136", "atoms_with_no_defect": "In24 Ga24 Zn24 O96", "side_Å": 12.93, "film's_density_g/cm³": 5.84}, "charge": "0", "metals_about_the_vacant_site_in_the_perfect_film": "GaZn2", "atoms_within_4_Å_of_the_defect_or_described_below,_by_their_numbers_in_this_cell,_xyz_in_Å": "the vacant site: 0.00 0.00 0.00; Zn 71: -0.31 -1.24 1.25; Zn 51: -2.10 0.42 1.12; O 165: -0.58 -2.89 -0.04; O 123: 0.71 2.57 1.77; O 113: 1.90 -2.03 -1.65; O 77: -0.11 -0.66 -3.37; O 92: 0.94 -2.09 2.57; O 133: -2.99 1.71 -0.14; Ga 32: 1.67 -0.84 -2.98; O 138: -3.32 -1.02 -0.60; O 121: 2.35 0.79 -2.51; Zn 49: -2.29 -2.51 -1.10; Zn 52: 3.03 1.67 -1.02; Ga 43: 0.89 -3.40 -1.03; O 114: -1.94 1.27 2.93; O 95: 3.08 0.36 2.31; Ga 35: 2.45 2.10 2.27", "about_this_form": ["In r²SCAN this form's highest filled level lies over the conduction edge or within 0.3 eV of it, so in a larger cell the band may take its electrons.", "The film doesn't go back once this defect is undone, so its changes include a lasting rearrangement."], "atoms": [{"line": "O 1s of atom 138", "is": "the most changed O within 4 Å", "neighbours_(and_how_many_O_each_metal_has)": "Ga at 1.80 Å (4 O), Zn at 1.87 Å (4 O), In at 2.20 Å (6 O)", "from_the_defect_Å": 3.53, "in_the_perfect_film": "Ga at 1.84 Å (4 O), Zn at 1.91 Å (4 O), Zn at 2.24 Å (4 O), In at 2.27 Å (5 O)", "moved_from_there_Å": 0.41, "initial-state_shift_in_r²SCAN_eV": -0.51, "of_which_the_change_from_the_perfect_film_eV": -0.7, "shift_with_the_hole_eV": {"r²SCAN": -0.36, "LAK": -0.38, "HSE06": -0.42}}, {"line": "Zn 2p of atom 71", "is": "a metal with a share of the trapped electrons", "neighbours": "O at 2.01 and 2.12 Å; nearest metal Zn at 2.44 Å", "from_the_defect_Å": 1.78, "in_the_perfect_film": "O at 1.90, 1.93, 2.06 and 2.14 Å; nearest metal Ga at 3.03 Å", "moved_from_there_Å": 1.08, "s_electrons_gained_in_r²SCAN": 0.2, "initial-state_shift_in_r²SCAN_eV": 0.61, "of_which_the_change_from_the_perfect_film_eV": 0.5, "shift_with_the_hole_eV": {"r²SCAN": -0.12, "LAK": -0.15, "HSE06": -0.23}}, {"line": "Zn 2p of atom 51", "is": "a metal with a share of the trapped electrons", "neighbours": "O at 2.01, 2.01 and 2.26 Å; nearest metal Zn at 2.44 Å", "from_the_defect_Å": 2.42, "in_the_perfect_film": "O at 1.91, 1.96, 1.99 and 2.24 Å; nearest metal Ga at 2.90 Å", "moved_from_there_Å": 0.58, "s_electrons_gained_in_r²SCAN": 0.07, "initial-state_shift_in_r²SCAN_eV": -0.07, "of_which_the_change_from_the_perfect_film_eV": 0.03, "shift_with_the_hole_eV": {"r²SCAN": -0.76, "LAK": -0.78, "HSE06": -0.89}}], "other_atoms_within_4_Å": {"columns": "the atom (and its neighbours), its distance from the defect in Å, its initial-state shift in r²SCAN, and the change in that from the perfect film, in eV", "rows": ["O 165 (InGaZn2) 2.95 0.39 -0.14", "O 123 (Ga2Zn) 3.20 -0.04 -0.13", "O 113 (Ga2Zn) 3.23 -0.24 -0.61", "O 77 (GaZn2) 3.43 -0.14 -0.16", "O 92 (GaZn2) 3.44 0.20 0.38", "O 133 (InGaZn) 3.44 -0.09 -0.11", "Ga 32 (4 O) 3.52 -0.38 -0.24", "O 121 (InGaZn) 3.53 0.12 -0.15", "Zn 49 (4 O) 3.57 -0.14 -0.41", "Zn 52 (4 O) 3.60 0.43 -0.01", "Ga 43 (4 O) 3.66 -0.08 -0.33", "O 114 (GaZn2) 3.74 -0.63 -0.25", "O 95 (Ga2Zn) 3.86 0.17 0.14", "Ga 35 (5 O) 3.95 0.04 -0.08"]}, "initial-state_shifts_in_r²SCAN_of_the_cell's_95_O": {"mean_change_from_the_perfect_film_of_the_10_within_4_Å_eV": -0.17, "greatest_eV": {"here": 0.72, "at_the_same_sites_in_the_perfect_film": 0.64}, "number_over_+0.8_eV": {"here": 0, "at_the_same_sites_in_the_perfect_film": 0}}, "mean_seconds_for_one_hole_on_16_vCPUs,_with_the_last_two_starting_from_r²SCAN's_orbitals": {"the start in PBEsol": 262, "r²SCAN": 370, "LAK": 404, "HSE06": 2339}, "run_times": ["r²SCAN ground state, with core levels and field gradients, in VASP, 2 runs (167 to 168 atoms): 990 to 1,333 s each on 16 vCPUs (AMD EPYC).", "single points with a core hole in r²SCAN, then LAK, then HSE06, in VASP, 3 runs (167 atoms): 3,336 to 3,430 s each on 16 vCPUs (AMD EPYC, Intel Xeon).", "LAK ground state, with core levels and field gradients, in VASP (167 atoms): 925 s on 16 vCPUs (AMD EPYC).", "HSE06 ground state, with core levels and field gradients, in VASP (167 atoms): 3,455 s on 16 vCPUs (Intel Xeon)."]}